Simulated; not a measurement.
{"formula": "ZrTaFe", "space_group": "Amm2", "property": "relaxed structure and formation energy", "method": {"name": "r²SCAN", "program": "dft", "known_error": "On magnetic metals in our tests, it missed measured formation enthalpies by 0.08 eV per atom and volumes by 2% on average. Its competing phases and elements may have used any of our builds. Put on one zero, their energies agreed within 0.13 meV per atom in nine of ten, but about one magnetic run in fifty ended in another state."}, "notes": ["A learned potential took the relaxation's first steps, and DFT finished it. No distortion of lower symmetry was looked for, except any that an order of spins or orbitals brings, so the crystal may be unstable against one.", "The values with spin–orbit coupling rest on a further run, with no atom moved and the spins started along c. All the others leave it out.", "The hull is built from a list of measured and predicted phases of these elements, in the same method. Most of those were relaxed by a learned potential and then loosely by DFT, which in a few left the potential's cell as it was.", "In our tests the cohesive energies of 22 transition metals missed by 0.4 eV per atom on average, and a compound carries its elements' errors in proportion.", "The states at the Fermi level are averaged over about 0.1 eV.", "A label such as Zr1 counts that element's sites, in the structure's order.", "The formation energy is relative to ω-Zr (lower in r²SCAN than its usual form), bcc Ta and ferromagnetic bcc Fe.", "r²SCAN puts the magnetic metals Cr, Fe and Co too low in energy beside many of their compounds, so one that has been made can seem unstable, most of all where that element is among its competing phases. In our tests, the formation energies of CoSb, Co₂P, Zr₂Co, HfCo₂, FeGe, FeSi and Cr₃Si lay about 0.1 to 0.2 eV per atom above measured ones, but those of Pt's alloys with Cr or Fe (CrPt₃, FePt, FePt₃ and Fe₃Pt) lay about as far below.", "r²SCAN can give a metal moments that are too large, or that the real one lacks, and can choose the wrong order."], "structure": {"cell": {"a": 8.648, "b": 5.404, "c": 8.97}, "sites": [["Zr", "4c", 0.1978, 0, 0], ["Zr", "4c", 0.3224, 0, 0.3294], ["Ta", "4c", 0.2618, 0, 0.6588], ["Ta", "4d", 0, 0.2443, 0.2615], ["Fe", "2a", 0, 0, 0.5068], ["Fe", "2b", 0.5, 0, 0.8378], ["Fe", "4e", 0.5, 0.2378, 0.0772]], "relaxed_in": "r²SCAN", "before_relaxation": {"source": "a guess, made by putting other elements into another crystal's structure, and relaxing or resizing it with learned potentials", "space_group": "Amm2", "cell": {"a": 8.566, "b": 5.436, "c": 8.998}, "sites": [["Zr", "4c", 0.1983, 0, 0], ["Zr", "4c", 0.3213, 0, 0.3301], ["Ta", "4c", 0.2651, 0, 0.6616], ["Ta", "4d", 0, 0.2446, 0.2616], ["Fe", "2a", 0, 0, 0.5079], ["Fe", "2b", 0.5, 0, 0.8398], ["Fe", "4e", 0.5, 0.235, 0.0756]]}}, "values": {"formation_energy_eV_per_atom": -0.036, "energy_above_hull_meV_per_atom": 67, "cohesive_energy_eV_per_atom": 6.14, "band_gap_eV": 0.0, "states_at_fermi_level_per_eV_per_atom": 0.71, "unenhanced_sommerfeld_coefficient_mJ_per_K2_per_mol_of_atoms": 1.67, "density_g_per_cm3": 10.39, "volume_Å3_per_atom": 17.47, "magnetic_order": "antiferromagnetic", "kind_of_order_is_decided_in_this_method": true, "net_moment_μB_per_formula_unit": 0.0, "formation_energy_with_spin_orbit_eV_per_atom": -0.041, "band_gap_with_spin_orbit_eV": 0.0, "states_at_fermi_level_with_spin_orbit_per_eV_per_atom": 0.73, "dimensions_of_bonding": 3, "is_polar": true, "nearest_neighbours_Å": {"Fe–Fe": 2.5, "Ta–Fe": 2.57, "Zr–Fe": 2.99, "Zr–Ta": 3.0}, "neighbours": {"Zr1": "5 Fe (3 at 2.99 and 2 at 3.20 Å), 7 Ta at 3.07 to 3.19 Å and 4 Zr (1 at 3.15, 2 at 3.29 and 1 at 3.42 Å)", "Zr2": "5 Ta (1 at 3.00, 2 at 3.14 and 2 at 3.15 Å), 7 Fe at 3.02 to 3.21 Å and 4 Zr (1 at 3.07, 1 at 3.15 and 2 at 3.29 Å)", "Ta1": "4 Fe (3 at 2.61 and 1 at 2.64 Å), 2 Ta at 2.81 Å and 6 Zr at 3.00 to 3.15 Å [icosahedron]", "Ta2": "2 Fe at 2.57 and 2.67 Å, 4 Ta (1 at 2.64, 1 at 2.76 and 2 at 2.81 Å) and 6 Zr (2 at 3.07, 2 at 3.14 and 2 at 3.19 Å) [icosahedron]", "Fe1": "6 Ta (2 at 2.57, 2 at 2.64 and 2 at 2.67 Å) and 6 Zr (4 at 3.20 and 2 at 3.21 Å) [icosahedron]", "Fe2": "4 Fe (2 at 2.50 and 2 at 2.73 Å), 2 Ta at 2.61 Å and 6 Zr (2 at 2.99 and 4 at 3.11 Å) [icosahedron]", "Fe3": "4 Fe at 2.50 to 2.83 Å, 2 Ta at 2.61 Å and 6 Zr (2 at 2.99, 2 at 3.02 and 2 at 3.05 Å) [icosahedron]"}, "lowest_mixture_of_other_formulas": [{"formula": "ZrFe2", "space_group": "Fd-3m", "share_of_atoms": 0.5, "formation_energy_eV_per_atom": -0.199, "structure_is_from": "the Materials Project"}, {"formula": "Ta", "space_group": "P-42_1m", "share_of_atoms": 0.333, "formation_energy_eV_per_atom": -0.01, "lies_below_the_elements_reference": true, "structure_is_from": "the Materials Project"}, {"formula": "Zr", "share_of_atoms": 0.167}], "energy_above_that_mixture_meV_per_atom": 67}, "notes_on_the_results": {"notes": ["Another structure of this formula, one from OQMD in space group Imma, lies 23 meV per atom below the crystal. That structure has a formation energy of −0.059 eV per atom and 17.4 Å³ per atom, and is listed with 6 atoms in its primitive cell. On its own mesh of k-points, that structure's gap is zero in r²SCAN.", "The relaxed crystal is itself among the listed phases, one built by analogy with a form of ZrVFe."]}, "run_times": {"relaxation_and_ground_state": ["The learned potential PET-OMat, first guess at the structure, which DFT may not use (12 atoms): 29 s on 4 vCPUs (AMD EPYC).", "r²SCAN single point (12 atoms, 48 k-points, spin-polarised): 93 s on 4 vCPUs (Intel Xeon).", "r²SCAN single point, 4 runs (12 atoms, spin-polarised, light settings): from 27 s (180 k-points) to 3.4 min (240 k-points) on 16 vCPUs (AMD EPYC), summing to 6.9 min.", "r²SCAN relaxation, 7 runs: from 20 s (12 atoms, 180 k-points, 9 steps) to 3.4 min (24 atoms, 147 k-points, spin-polarised, 5 steps) on 16 vCPUs, summing to 8.7 min.", "r²SCAN single point (12 atoms, 240 k-points, light settings): 29 s on 4 vCPUs (Intel Xeon).", "r²SCAN single point, 26 runs (spin-polarised): from 11 s (12 atoms, 180 k-points, light settings) to 99 s (12 atoms, 500 k-points) on 16 vCPUs, summing to 17 min.", "r²SCAN single point with band energies (24 atoms, 256 k-points, bands at 146 k-points, spin-polarised): 11 min on 16 vCPUs (Intel Xeon).", "r²SCAN single point with density of states (24 atoms, 60 k-points, 480-point k-mesh for the density of states, spin-polarised): 2.6 min on 16 vCPUs (Intel Xeon).", "r²SCAN+SOC single point with density of states (24 atoms, 60 k-points, 480-point k-mesh for the density of states): 5.8 min on 16 vCPUs (AMD EPYC).", "Together these used 14 vCPU-hours."]}}